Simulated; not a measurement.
{"formula": "Ba3ZnPtO6", "space_group": "R-3c", "property": "point defect", "of": {"defect": "Zn on Ba's site"}, "method": {"name": "r²SCAN supercell at one k-point, searched from several starting structures in PBEsol, corrected for its size, and set against HSE06's band edges", "program": "VASP 6.6.1, with our DFT code for the band edges and the permittivity, and pydefect 0.10.1 for the correction", "known_error": "This sort of defect wasn't checked systematically, but donors' levels deeper than 0.1 eV were 0.4 eV from measured ones on average, and anion vacancies' 0.6 eV, and localised holes were up to 0.8 eV too deep; formation energies were 0.5 eV off for Schottky and Frenkel pairs, nearly all in halides, and a like calculation of neutral oxygen vacancies was 0.8 eV off."}, "notes": ["Charges from +2 to −2 were calculated, in a supercell of 66 atoms whose images lie 10.1 Å apart. There, at one mean-value k-point, away from Γ, VASP relaxed 19 defect structures with PBEsol, and then, with r²SCAN, the best at each charge that the defect held. A relaxation stops, often at its first step in the second functional, once it is predicted to gain under 4 meV more in the first or 8 meV in the second, and that gain is counted. One that runs out of steps may have up to 50 meV left. The size correction (after Kumagai and Oba) uses a static permittivity of 15.1 to 15.2 by axis.", "O₂ is taken as no richer than at 1000 K and 1 bar, and all else is at 0 K.", "An electron that might trap itself beside it wasn't sought. Only the nearest neighbours are listed, so longer bonds may be left out. In such a compound of Pt, HSE06's gap may be too wide as well as too narrow, and the levels' depths err with it. The edges' error also passes into the formation energies of charged states, and of those with a shallow or localised carrier.", "The remaining notes are on the crystal's structure and ground state.", "In our tests on compounds of Rh, Ir, Pd, Pt or Au with oxygen or a halogen, the gap in r²SCAN was typically 30 to 50% narrower than HSE06's, which may itself be too wide.", "With spin–orbit coupling a gap in r²SCAN is usually too narrow, so it needn't be nearer the real one than the gap without."], "caution": "Some of these results are doubtful; see the notes after them.", "values": {"host_band_gap_eV": 4.31, "stable_charges": [1, 0], "further_charges_may_be_stable": true, "transition_levels": [{"charges": "+1/0", "above_valence_band_eV": 0.53, "below_conduction_band_eV": 3.78, "kind": "hole localised at the defect"}], "formation_energy_with_fermi_level_at_valence_band_top_eV": {"+1": 1.17, "0": 1.71}, "formation_energy_with_fermi_level_in_mid_gap_eV": 1.71, "growth_for_these_energies": {"favours_the_defect": "most", "chemical_potentials_from_elements_at_0_K_eV": {"Zn": -2.17, "Ba": -4.87}, "in_equilibrium_with": ["solid ZnO from the Materials Project", "solid BaPtO₃ (structure by analogy)"]}, "opposite_growth": {"chemical_potentials_from_elements_at_0_K_eV": {"Zn": -1.8, "Ba": -3.94}, "in_equilibrium_with": ["solid Ba₄PtO₆ from the Materials Project"], "adds_to_formation_energy_eV": 0.57}, "unpaired_electrons": {"+1": 1, "0": 0}}, "structure": {"cell": {"a": 10.118, "c": 11.49}, "sites": [["Ba", "18e", 0.3621, 0, 0.25], ["Zn", "6a", 0, 0, 0.25], ["Pt", "6b", 0, 0, 0], ["O", "36f", 0.0161, 0.1619, 0.3856]], "relaxed_in": "r²SCAN", "starting_structure": "a guess, made by putting other elements into another crystal's structure, and relaxing or resizing it with learned potentials"}, "ground_state": {"method": "r²SCAN", "program": "our DFT code", "energy_above_hull_meV_per_atom": 0, "magnetic_order": "none"}, "notes_on_the_results": {"notes": ["Aligned by the mean electrostatic potential, HSE06's valence-band top lies 0.87 eV below r²SCAN's, and its conduction-band bottom 0.49 eV above r²SCAN's, whose gap is 2.94 eV with the supercell's settings. These values leave out spin–orbit coupling, which narrows the ground state's gap by 0.10 eV. Unless it is said below, a deep level stays put while those edges move, so its depth changes by that edge's shift.", "At the level (+1/0) the hole is localised on and around one Pt (one with 6 O neighbours). Its energy is taken from the orbital that it empties, in the distorted cell with that orbital filled, since r²SCAN would spread it out, and moves with the valence-band top from r²SCAN to HSE06.", "At a charge of 0, it has 4 O at 1.91 to 2.65 Å, where Ba had 8 O at 2.62 to 2.85 Å (of which 4 O are now 3.20 to 3.65 Å away), and lies 0.8 Å off the site, and one O atom has moved 0.8 Å towards the defect's site. At a charge of −1, with one unpaired electron and 55% of the atoms' spin on one Pt, it has 4 O at 1.97 to 2.62 Å, where Ba had 8 O at 2.62 to 2.85 Å (of which 4 O are now 3.16 to 3.56 Å away), and lies 0.8 Å off the site, and one O atom has moved 0.7 Å towards the defect's site. At a charge of −2, it has 4 O at 2.39 to 2.96 Å, where Ba had 8 O at 2.62 to 2.85 Å (of which 4 O are now 3.12 to 3.25 Å away), and lies 0.3 Å off the site. At a charge of +1 the defect has the localised hole. 48% of its orbital is on one Pt, with 38% in all on three O nearby. The Pt's 6 bonds to O, of 2.02 to 2.07 Å, shorten by between 0.00 and 0.10 Å. Farther out, one Zn at 2.98 Å moves most, by 0.70 Å.", "The following capture's numbers are only for information, and aren't settled, since the energy of one of its two charges isn't. At a charge of −1 the defect can capture a hole from the valence-band top, which frees 2.88 eV. The atoms then move, by 4.5 amu^½ Å in mass-weighted distance, and give 1.28 eV to phonons, so the emission peaks at 1.60 eV. Of that relaxation, 0.17 eV is the correction for the cell's size, mostly for the ions' polarisation beyond it. The motion and its forces are only those within the cell. By the forces that set off that motion, the phonons' mean energy is 43 meV, and so the Huang–Rhys factor is 30. That makes the band 0.55 eV wide at half its height in the cold, and 0.67 eV at 300 K. The two states' parabolas cross 0.50 eV up, which is the classical barrier to capture without light. Any error in HSE06's gap passes into these energies.", "At a charge of −1, but for the move of the conduction-band bottom to HSE06's, electrons are bound hardly more deeply than in the perfect crystal, if at all, and may lie on the host. So that charge isn't counted. By this method a hole also traps itself in the perfect crystal, by 0.35 eV, so no more than the rest of its depth binds it to the defect. Whether a charge more negative than 0 is stable isn't known, since that turns on an energy that this method can't give.", "These numbers aren't settled, and are only for information. With the Fermi level at the valence-band top, the formation energy came out at 4.58 eV at a charge of −1 and 7.75 eV at −2. Counted from the valence-band top, the runs put the level (0/−1) at 2.88 eV and the level (−1/−2) at 3.17 eV.", "With the Fermi level at the valence-band top, the formation energy is 2.50 eV at a charge of +2. By these runs that charge is never stable, and in a larger cell the defect may not keep it."]}, "run_times": {"this_property": ["Our DFT code, r²SCAN single point (22 atoms, 32 k-points): 15 s on 4 vCPUs (Intel Xeon).", "Our DFT code, HSE06 single point with band energies (22 atoms, 3×3×3 k-mesh, bands at 1 k-point): 57 s on 16 vCPUs (Intel Xeon).", "Our DFT code, r²SCAN single point with band energies (22 atoms, 54 k-points, bands at 4 k-points): 23 s on 4 vCPUs (Intel Xeon).", "Our DFT code, r²SCAN DFPT Γ-point phonons, permittivity and Born charges with their ground state (22 atoms, 32 k-points, further k-points of its own for the field's response): 36 s on 16 vCPUs (AMD EPYC).", "pydefect, finite-size charge corrections, 30 runs: 2 to 6 s each on 4 vCPUs (AMD EPYC), summing to 92 s.", "Its runs, timed or not, include those on the perfect crystal, and any on an element, but not those behind its hull of competing phases."]}}